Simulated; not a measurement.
{"formula": "BaWO4", "space_group": "I4_1/a", "property": "the electronic and static permittivities, Born charges and optical vibrations at Γ", "method": {"name": "the dielectric response, starting from the crystal as relaxed in LDA", "program": "our DFT code", "run_in": "LDA", "as_run": ["Our DFT code calculated the response to a field and the vibrations at Γ by perturbation theory in LDA, for the relaxed crystal."], "by_quantity": ["birefringence: LDA, of the electrons alone, at long wavelengths; in size", "refractive index: LDA, of the electrons alone, at long wavelengths"], "in_general": "Perturbation theory gives the electronic permittivity and, except in most magnets, the Born charges. Where it can't take the ground state's functional, another stands in. Harmonic vibrations give the ions' part. Against measurements, r²SCAN's electronic permittivity was typically 5% off (HSE06's 2%), at worst 31% high or 66% low, and the top frequency 3%. Across 120 crystals, r²SCAN's static permittivity was typically 4% off below 20, and 21% above. Our DFT code gives the electrons' response and force constants. A repeat uses VASP. Our own scripts take slopes where runs give only forces or Berry phases, impose symmetry and sum rules, find the modes, and apply Gonze and Lee's formulas."}, "notes": ["Our DFT code calculated the response to a field and the vibrations at Γ by perturbation theory in LDA, for the relaxed crystal."], "values": {"electronic_permittivity": 3.67, "static_permittivity": 9.0, "refractive_index": 1.915, "birefringence": 0.005, "lowest_optical_vibration_at_Γ_in_cm⁻¹": 55, "highest_vibration_at_Γ_without_the_longitudinal_shift_in_cm⁻¹": 932, "highest_vibration_at_Γ_with_the_longitudinal_shift_in_cm⁻¹": 932}, "structure": {"origin_choice": 2, "cell": {"a": 5.546, "c": 12.278}, "sites": [["Ba", "4a", 0, 0.25, 0.125], ["W", "4b", 0, 0.25, 0.625], ["O", "16f", 0.1354, 0.0211, 0.706]], "relaxed_in": "LDA", "starting_structure": "a calculated one from the Materials Project"}, "notes_on_the_results": {"notes": ["Electronic permittivity ε∞, with the ions held: 3.66 in the plane of a and b and 3.68 along c, with a mean of 3.67. Well below the gap and above the vibrations, the mean gives a refractive index of 1.915, and the birefringence is 0.005, with the higher index for a field along c.", "Born charges in e, as means over directions: Ba +3.06, W +4.13, O −1.80 (principal values −3.27, −1.20 and −0.92).", "Static permittivity, with the ions free and the cell held: 9.62 in the plane of a and b and 7.90 along c, with a mean of 9.05. Of the 5.38 that the ions add to the mean, 2.34 comes from the vibration at 107 cm⁻¹ (kinetic energy 67% O and 27% Ba), 0.68 from that at 125 cm⁻¹ (63% Ba and 32% W) and 0.65 from that at 140 cm⁻¹ (38% O, 37% Ba and 25% W). The polar vibrations' mean frequency, weighted by what each adds and taken over inverse squares, is 136 cm⁻¹.", "Optical vibrations at Γ, without the longitudinal shift, run from 55 to 932 cm⁻¹, and number 33. The lowest one's kinetic energy is 75% W, 15% O and 11% Ba, and the highest one's 100% O. With the field that a long polar wave brings, the polar vibrations reach 901 cm⁻¹ at most, so the highest frequency is still the 932 of one that isn't polar."]}, "run_times": {"this_calculation": ["Our DFT code, LDA DFPT Γ-point phonons, permittivity and Born charges with their ground state (12 atoms, 4×4×4 k-mesh): 37 s on 16 vCPUs (AMD EPYC)."]}}